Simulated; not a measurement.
{"formula": "Ba4GdSbO8", "space_group": "Cmmm", "property": "relaxed structure and formation energy", "method": {"name": "r²SCAN", "program": "dft", "known_error": "On oxides and halides in our tests, it missed measured formation enthalpies by 0.07 eV per atom and volumes by 1% on average. Its competing phases and elements may have used any of our builds. Put on one zero, their energies agreed within 0.13 meV per atom in nine of ten, but about one magnetic run in fifty ended in another state."}, "notes": ["A learned potential took the relaxation's first steps, and DFT finished it. No distortion of lower symmetry was looked for, except any that an order of spins or orbitals brings, so the crystal may be unstable against one.", "The values with spin–orbit coupling rest on a further run, with no atom moved and the spins started along c. All the others leave it out.", "The hull is built from a list of measured and predicted phases of these elements, in the same method. Most of those were relaxed by a learned potential and then loosely by DFT, which in a few left the potential's cell as it was.", "A label such as Ba1 counts that element's sites, in the structure's order.", "Our list of phases has no other structure of this formula, so none was compared.", "The gap in r²SCAN is typically 20 to 30% too narrow, by our tests.", "r²SCAN can choose the wrong magnetic order, or give one to a crystal that really has none."], "caution": "Some of these results are doubtful; see the notes after them.", "structure": {"cell": {"a": 5.972, "b": 13.518, "c": 6.008}, "sites": [["Ba", "4i", 0, 0.3533, 0], ["Ba", "4j", 0, 0.1486, 0.5], ["Gd", "2a", 0, 0, 0], ["Sb", "2c", 0.5, 0, 0.5], ["O", "4i", 0, 0.1681, 0], ["O", "4j", 0, 0.3493, 0.5], ["O", "8o", 0.2633, 0, 0.2693]], "relaxed_in": "r²SCAN", "before_relaxation": {"source": "a guess, made by putting other elements into another crystal's structure, and relaxing or resizing it with learned potentials", "space_group": "Cmmm", "cell": {"a": 5.974, "b": 13.493, "c": 6.002}, "sites": [["Ba", "4i", 0, 0.3535, 0], ["Ba", "4j", 0, 0.1486, 0.5], ["Gd", "2a", 0, 0, 0], ["Sb", "2c", 0.5, 0, 0.5], ["O", "4i", 0, 0.1682, 0], ["O", "4j", 0, 0.3491, 0.5], ["O", "8o", 0.2632, 0, 0.269]]}}, "values": {"formation_energy_eV_per_atom": -2.872, "energy_above_hull_meV_per_atom": 0, "cohesive_energy_eV_per_atom": 5.55, "band_gap_eV": 3.34, "gap_is_direct": false, "least_direct_gap_eV": 3.55, "density_g_per_cm3": 6.55, "volume_Å3_per_atom": 17.32, "magnetic_order": "ferromagnetic", "kind_of_order_is_decided_in_this_method": false, "net_moment_μB_per_formula_unit": 7.0, "formation_energy_with_spin_orbit_eV_per_atom": -2.869, "band_gap_with_spin_orbit_eV": 3.32, "dimensions_of_bonding": 3, "is_polar": false, "nearest_neighbours_Å": {"Sb–O": 1.98, "Gd–O": 2.26, "Ba–O": 2.5}, "neighbours": {"Ba1": "9 O (1 at 2.50, 4 at 2.92 and 4 at 3.00 Å)", "Ba2": "9 O at 2.71 to 3.02 Å", "Gd": "6 O (4 at 2.26 and 2 at 2.27 Å) [GdO₆ octahedron]", "Sb": "6 O (4 at 1.98 and 2 at 2.04 Å) [SbO₆ octahedron]", "O1": "1 Gd at 2.27 Å and 5 Ba (1 at 2.50, 2 at 3.00 and 2 at 3.02 Å)", "O2": "1 Sb at 2.04 Å and 5 Ba (1 at 2.71, 2 at 2.99 and 2 at 3.00 Å)", "O3": "1 Sb at 1.98 Å, 1 Gd at 2.26 Å and 4 Ba (2 at 2.90 and 2 at 2.92 Å)"}, "shortest_distances_of_other_pairs_Å": {"Ba–Gd": 3.58, "Ba–Sb": 3.6, "Ba–Ba": 3.97}, "lowest_mixture_of_other_formulas": [{"formula": "Ba2GdSbO6", "space_group": "Fm-3m", "share_of_atoms": 0.714, "formation_energy_eV_per_atom": -2.904, "structure_is_from": "the Materials Project"}, {"formula": "BaO", "space_group": "Fm-3m", "share_of_atoms": 0.286, "formation_energy_eV_per_atom": -2.759, "structure_is_from": "the Materials Project"}], "energy_above_that_mixture_meV_per_atom": -9}, "notes_on_the_results": {"notes": ["Another state ties with parallel spins, which are shown by convention.", "The lowest orders that were compared lie within 1 meV per magnetic atom of each other, so in this method the crystal would order only below about 10 K, if at all, unless other pairs of spins couple more strongly.", "Through its 9 O, Ba1 shares faces with 5 Ba, 2 Gd and 2 Sb, edges with 4 Ba, and corners with 8 Ba and 1 Gd. Through its 9 O, Ba2 shares faces with 5 Ba, 2 Gd and 2 Sb, edges with 4 Ba, and corners with 8 Ba and 1 Sb. Through its 6 O, Gd shares faces with 8 Ba, and corners with 2 Ba and 4 Sb. Through its 6 O, Sb shares faces with 8 Ba, and corners with 2 Ba and 4 Gd.", "The formation energy is relative to bcc Ba, ferromagnetic hcp Gd, rhombohedral Sb and O₂ molecules.", "The relaxed crystal is itself among the listed phases, one built by analogy with a form of Ba₄InSbO₈.", "The magnetic order is undecided, since the lowest states are too close to rank with confidence.", "The gap depends on the order: in r²SCAN and on the same k-points, another state, with opposed spins and no net moment, has a gap that is 0.05 eV wider.", "The band gap is indirect, from the zone-boundary point k = (0, 0, 0.5) to the zone-boundary point k = (0, 1, 0). Both edges of the gap belong to the majority spin. The least direct gap within one spin lies at the zone-boundary point k = (0, 1, 0). Here k is in the reciprocal axes of the conventional cell."]}, "run_times": {"relaxation_and_ground_state": ["The learned potential PET-OMat, first guess at the structure, which DFT may not use (14 atoms): 12 s on 4 vCPUs (AMD EPYC).", "r²SCAN single point, 7 runs (spin-polarised): from 14 s (14 atoms, 48 k-points, light settings) to 37 s (28 atoms, 24 k-points, light settings) on 4 vCPUs (Intel Xeon), summing to 2.8 min.", "r²SCAN single point, 5 runs (spin-polarised): from 10 s (28 atoms, 18 k-points, light settings) to 37 s (28 atoms, 96 k-points) on 16 vCPUs, summing to 99 s.", "r²SCAN relaxation (14 atoms, 36 k-points, spin-polarised, 5 steps): 12 s on 16 vCPUs (Intel Xeon).", "r²SCAN single point with band energies, 2 runs (14 atoms, 192 k-points, spin-polarised): 13 s (bands at 63 k-points) and 51 s (bands at 15 k-points) on 16 vCPUs.", "r²SCAN single point with band energies (14 atoms, 36 k-points, bands at 12 k-points, spin-polarised): 32 s on 4 vCPUs (Intel Xeon).", "r²SCAN+SOC single point with band energies (14 atoms, 36 k-points, bands at 12 k-points): 21 s on 16 vCPUs (Intel Xeon).", "Together these used 66 vCPU-minutes."]}}